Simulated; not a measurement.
{"formula": "K7Au3O2", "space_group": "I4/mmm", "property": "refractive index and optical absorption", "method": {"name": "r²SCAN by independent particles, moved to HSE06's gap, without excitons, local fields, phonons or spin–orbit coupling", "program": "dft", "known_error": "In our tests on 54 crystals with direct gaps over 1.2 eV, it missed the refractive index measured below the gap by 3% on average, while Abbe numbers were about a quarter too high, and absorption near the edge was often only half the measured."}, "notes": ["If p, d or f levels of Au form a band edge, spin–orbit coupling mixes them, which can brighten a weak or forbidden transition, though not one that parity forbids, and can shrink the spread between polarisations.", "The onsets share the error of HSE06's gap. In our tests on 150 semiconductors to which it gave 1 to 4 eV, HSE06 missed the measured gap by 0.3 eV on average, and was up to about 1 eV too narrow in ionic ones.", "Coordinates of k are in the reciprocal axes of the conventional cell.", "The remaining notes are on the crystal's structure and ground state.", "In an intermetallic compound, boride, carbide or silicide of a transition metal, the gap in r²SCAN can be too wide as well as too narrow."], "values": {"refractive_index_at_long_wavelengths": 2.02, "electronic_permittivity": 4.09, "refractive_index_at_589_nm": 2.23, "refractive_index_at_589_nm_by_polarisation": {"across c": 2.18, "along c": 2.33}, "birefringence_at_long_wavelengths": 0.034, "birefringence_at_589_nm": 0.141, "abbe_number": null, "onset_of_direct_absorption_at_1_per_μm_eV": 1.64, "onset_above_band_gap_eV": 0.07, "onset_of_direct_absorption_at_10_per_μm_eV": 2.55, "direct_absorption_at_589_nm_per_μm": 6.7, "efficiency_of_an_ideal_solar_cell_0.5_μm_thick_by_direct_absorption_percent": 27.7}, "structure": {"cell": {"a": 5.206, "c": 26.948}, "sites": [["K", "2a", 0, 0, 0], ["K", "4e", 0, 0, 0.1922], ["K", "8g", 0, 0.5, 0.0957], ["Au", "2b", 0, 0, 0.5], ["Au", "4e", 0, 0, 0.317], ["O", "4e", 0, 0, 0.0978]], "relaxed_in": "r²SCAN", "starting_structure": "a calculated one from the Alexandria database"}, "ground_state": {"method": "r²SCAN", "program": "dft", "energy_above_hull_meV_per_atom": 20, "magnetic_order": "none"}, "notes_on_the_results": {"notes": ["Every transition is moved up by 0.75 eV, which makes the least direct gap 1.64 eV, as in HSE06. The band gap in HSE06 is 1.57 eV, and without phonons nothing is absorbed between the two.", "The transition across r²SCAN's least direct gap, at the zone-boundary point k = (0.5, 0, 0.5), is weak: its Kane energy 2|p|²/m is 0.17 eV, as a mean over polarisations (0.25 across c and 0.00 along c). The first transition at that point whose mean Kane energy is 1 eV or more lies 2.69 eV higher.", "Some polarisation reaches 1 per μm at 1.64 eV, and at 1.88 eV all of them do, a spread of 0.24 eV. By axis, it is first reached at 1.64 eV across c and 1.88 eV along c.", "Up to 9 eV, the mean ε₂, smoothed by 0.1 eV, has peaks of 1.8 at 2.9 eV, 7.8 at 4.7 eV and 3.4 at 6.3 eV.", "Light of 589 nm lies above the direct gap, so the index there is the real part of a complex one, which we haven't tested and which can change fast with the wavelength. The mean index doesn't rise from 656 nm to 486, where it is 2.33 and 2.15, so it has no Abbe number.", "Sunlight (AM1.5G) offers 26.4 mA/cm² above the band gap of 1.57 eV, of which a film 500 nm thick on a mirror, with no reflection at its front, absorbs 23.6 by direct transitions. With only the radiative loss of a perfect absorber with that gap, a film's efficiency would be 27.7%.", "Spin–orbit coupling, which is left out, narrows the band gap by 0.06 eV, but hardly changes the least direct one."]}, "run_times": {"this_property": ["HSE06 single point with band energies (12 atoms, 49 k-points, bands at 4 k-points): 18 s on 16 vCPUs (AMD EPYC).", "r²SCAN single point with independent-particle optics (12 atoms, 100 k-points, 50-point k-mesh for the optics, 131 bands, k·p interpolation between the k-points): 86 s on 4 vCPUs (Intel Xeon).", "r²SCAN single point with independent-particle optics (12 atoms, 100 k-points, 1 k-point for the optics, 20 empty bands): 36 s on 4 vCPUs (Intel Xeon).", "Together these used 13 vCPU-minutes."]}}